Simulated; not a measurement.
{"formula": "CeAgCl5", "space_group": "C2/c", "property": "orbital make-up of the electronic states", "method": {"name": "r²SCAN+rVV10, with Löwdin's projections of the states", "program": "our DFT code", "known_error": "In our tests on 61 crystals, our DFT code and VASP agreed within 0.05 eV on a centre and 1 point on a share nine times in ten, but another choice of orbitals often changes a share by 10 to 60% of itself, and typically moves a centre by 0.1 eV, or by 0.3 for an early metal's d and 0.7 for a metal's p."}, "notes": ["Our DFT code projects the states on free atoms' orbitals, made orthogonal by Löwdin's method, and our own script averages over energy, so counts and shares are approximate.", "A shell's centre is the mean energy of the middle 80% of its filled states, over all its element's atoms, and its marks are the means around their 10% and 90% points. Its count includes its share of the bonds, so a formally empty shell has one too.", "Energies are from the valence-band top, and states are counted down to −12 eV, or −17 for Ce 5d and Cl 3p. A shell may have gaps between its marks, so its centre is a mean and needn't be a level. Weight in a distant band can pull a mark far out, and the centre too.", "The shares of the highest filled and the lowest empty state are means over any states that are degenerate with them. Those within 0.3 eV can differ, since a flatter band nearby can outweigh that state.", "The rest of the states lies in shells that aren't named, such as most elements' outer s, or in no orbital, as between the atoms. Most metals' empty p shells aren't projected on, so their neighbours' counts and shares take in part of that weight.", "The d shell of Ce is wide enough to take in part of the neighbours' states, so its weight in the filled states can be too high.", "These states are calculated without spin–orbit coupling, which would split Ce 4f.", "The remaining notes are on the crystal's structure and ground state.", "r²SCAN+rVV10 puts Cu's and Ag's filled d levels too high, so such a compound's gap is typically 1 to 2 eV too narrow, and can close."], "structure": {"cell": {"a": 6.673, "b": 12.624, "c": 9.635, "beta": 107.26}, "sites": [["Ag", "4e", 0, 0.0082, 0.25], ["Ce", "4c", 0.25, 0.25, 0], ["Cl", "4e", 0, 0.6619, 0.25], ["Cl", "8f", 0.0636, 0.1414, 0.4645], ["Cl", "8f", 0.1583, 0.4077, 0.1418]], "relaxed_in": "r²SCAN+rVV10", "starting_structure": "a calculated one from the Alexandria database"}, "values": {"filled_shells": {"Ag 4d": {"electrons_per_atom": 9.8, "centre_eV": -1.57, "lower_mark_eV": -3.2, "upper_mark_eV": -0.3}, "Ce 5d": {"electrons_per_atom": 1.9, "centre_eV": null, "lower_mark_eV": null, "upper_mark_eV": -1.4}, "Ce 4f": {"electrons_per_atom": 1.0, "centre_eV": -1.38, "lower_mark_eV": -2.6, "upper_mark_eV": -0.3}, "Cl 3p": {"electrons_per_atom": 5.3, "centre_eV": -2.18, "lower_mark_eV": -3.4, "upper_mark_eV": -0.7}}, "shares_within_0.3_eV_of_the_valence_band_top_percent": {"Ag 4d": 47, "Cl 3p": 45, "Ce 4f": 5, "Ce 5d": 2, "the rest": 2}, "shares_within_0.3_eV_of_the_conduction_band_bottom_percent": {"Ce 4f": 96, "Cl 3p": 3}, "shares_of_the_highest_filled_state_percent": {"Ag 4d": 44, "Cl 3p": 44, "Ce 4f": 11, "the rest": 1}, "shares_of_the_lowest_empty_state_percent": {"Ce 4f": 100}}, "ground_state": {"method": "r²SCAN+rVV10", "program": "our DFT code", "energy_above_hull_meV_per_atom": 47, "magnetic_order": "none"}, "notes_on_the_results": {"notes": ["Part of Ce 5d lies far down, among the s bands, which pull its lower mark down to −14.4 eV, and can pull its centre too, which comes out at −4.46 eV, so neither is given as a value."]}, "run_times": {"this_property": ["Our DFT code, r²SCAN+rVV10 single point with density of states (14 atoms, 100 k-points, 600-point k-mesh for the density of states): 64 s on 16 vCPUs (Intel Xeon)."]}}